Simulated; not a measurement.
{"formula": "Sn3AsTeSe", "space_group": "P2_1/m", "property": "relaxed structure and formation energy", "method": {"name": "r²SCAN+rVV10", "program": "dft"}, "notes": ["A learned potential took the relaxation's first steps, and DFT finished it. No distortion of lower symmetry was looked for, except any that an order of spins or orbitals brings, so the crystal may be unstable against one.", "The values with spin–orbit coupling rest on a further run, with no atom moved. All the others leave it out.", "The hull is built from a list of measured and predicted phases of these elements, in the same method. Most of those were relaxed by a learned potential and then loosely by DFT, which in a few left the potential's cell as it was.", "The states at the Fermi level are averaged over about 0.1 eV.", "A label such as Sn1 counts that element's sites, in the structure's order.", "Our list of phases has no other structure of this formula, so none was compared."], "values": {"formation_energy_eV_per_atom": -0.208, "energy_above_hull_meV_per_atom": 77, "cohesive_energy_eV_per_atom": 3.32, "band_gap_eV": 0.0, "states_at_fermi_level_per_eV_per_atom": 0.36, "unenhanced_sommerfeld_coefficient_mJ_per_K2_per_mol_of_atoms": 0.85, "density_g_per_cm3": 6.37, "volume_Å3_per_atom": 27.7, "magnetic_order": "none", "formation_energy_with_spin_orbit_eV_per_atom": -0.199, "band_gap_with_spin_orbit_eV": 0.0, "states_at_fermi_level_with_spin_orbit_per_eV_per_atom": 0.35, "dimensions_of_bonding": 3, "is_polar": false, "nearest_neighbours_Å": {"Sn–Se": 2.8, "Sn–As": 2.87, "Sn–Te": 3.12}, "neighbours": {"Sn1": "3 As at 2.87 Å, 1 Se at 2.99 Å and 2 Te at 3.25 Å [SnAs₃SeTe₂ octahedron, angles 79 to 98°]", "Sn2": "3 Se (2 at 2.80 and 1 at 2.90 Å) and 3 Te (1 at 3.32 and 2 at 3.38 Å) [SnSe₃Te₃ octahedron, angles 75 to 104°]", "Sn3": "3 As (1 at 2.89 and 2 at 2.97 Å), 1 Se at 3.04 Å and 2 Te at 3.12 Å [SnAs₃SeTe₂ octahedron, angles 83 to 96°]", "As": "6 Sn (3 at 2.87, 1 at 2.89 and 2 at 2.97 Å)", "Te": "7 Sn at 3.12 to 3.38 Å", "Se": "5 Sn at 2.80 to 3.04 Å"}, "shortest_distances_of_other_pairs_Å": {"Sn–Sn": 3.59}, "lowest_mixture_of_other_formulas": [{"formula": "SnSe", "space_group": "Pnma", "share_of_atoms": 0.333, "formation_energy_eV_per_atom": -0.478, "structure_is_from": "the Materials Project"}, {"formula": "SnTe", "space_group": "Fm-3m", "share_of_atoms": 0.333, "formation_energy_eV_per_atom": -0.283, "structure_is_from": "the Materials Project"}, {"formula": "SnAs", "space_group": "I4mm", "share_of_atoms": 0.333, "formation_energy_eV_per_atom": -0.094, "structure_is_by_analogy": true}], "energy_above_that_mixture_meV_per_atom": 77}, "structure": {"cell": {"a": 7.269, "b": 4.118, "c": 11.346, "beta": 101.87}, "sites": [["Sn", "2e", 0.0364, 0.25, 0.1427], ["Sn", "2e", 0.2546, 0.25, 0.5059], ["Sn", "2e", 0.5447, 0.25, 0.1501], ["As", "2e", 0.2314, 0.25, 0.9468], ["Te", "2e", 0.6533, 0.25, 0.7108], ["Se", "2e", 0.8735, 0.25, 0.3645]], "relaxed_in": "r²SCAN+rVV10", "before_relaxation": {"source": "a calculated one from the Alexandria database", "space_group": "P2_1/m", "cell": {"a": 7.312, "b": 4.195, "c": 11.451, "beta": 101.69}, "sites": [["Sn", "2e", 0.0351, 0.25, 0.1433], ["Sn", "2e", 0.2546, 0.25, 0.5045], ["Sn", "2e", 0.5448, 0.25, 0.1518], ["As", "2e", 0.2323, 0.25, 0.9464], ["Te", "2e", 0.654, 0.25, 0.7074], ["Se", "2e", 0.872, 0.25, 0.3645]]}}, "notes_on_the_results": {"notes": ["Through its 3 As, 2 Te and 1 Se, Sn1 shares faces with 3 Sn, edges with 4 Sn, and corners with 14 Sn (Sn–As/Se/Te–Sn 120 to 141°). Through its 3 Te and 3 Se, Sn2 shares a face with 1 Sn, edges with 9 Sn, and corners with 9 Sn (Sn–Se/Te–Sn 123 to 162°). Through its 3 As, 2 Te and 1 Se, Sn3 shares faces with 2 Sn, edges with 7 Sn, and corners with 11 Sn (Sn–As/Te/Se–Sn 120 to 162°).", "The formation energy is relative to grey Sn, grey As, trigonal Te and trigonal Se.", "No lower state came from starting with parallel or opposed spins."], "on_the_method": {"known_error": "On compounds with a large volume per atom in our tests, it missed measured formation enthalpies by 0.06 eV per atom and volumes by 1.7% on average. Its competing phases and elements may have used any of our builds. Put on one zero, their energies agreed within 0.13 meV per atom in nine of ten, but about one magnetic run in fifty ended in another state."}}, "run_times": {"relaxation_and_ground_state": ["The learned potential PET-MAD, first guess at the structure, which DFT may not use (12 atoms): 10 s on 4 vCPUs (Intel Xeon).", "r²SCAN+rVV10 single point (12 atoms, 30 k-points, spin-polarised): 46 s on 4 vCPUs (Intel Xeon).", "r²SCAN+rVV10 single point, 11 runs: from 5 s (12 atoms, 120 k-points, light settings) to 28 s (24 atoms, 60 k-points, spin-polarised, light settings) on 16 vCPUs, summing to 2.3 min.", "r²SCAN+rVV10 relaxation (12 atoms, 120 k-points, 10 steps): 23 s on 16 vCPUs (AMD EPYC).", "r²SCAN+rVV10 single point with band energies (12 atoms, 144 k-points, bands at 218 k-points): 16 s on 16 vCPUs (AMD EPYC).", "r²SCAN+rVV10 single point with density of states (12 atoms, 70 k-points, 560-point k-mesh for the density of states): 9 s on 16 vCPUs (AMD EPYC).", "r²SCAN+rVV10+SOC single point with density of states (12 atoms, 70 k-points, 560-point k-mesh for the density of states): 60 s on 16 vCPUs (Intel Xeon).", "Together these used 69 vCPU-minutes."]}}